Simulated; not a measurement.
{"formula": "CsNiRhBr6", "space_group": "P312", "property": "relaxed structure and formation energy", "method": {"name": "r²SCAN+U+rVV10 (U = 2.4 eV on Ni)", "program": "dft", "known_error": "On oxides and halides with a U in our tests, it missed measured formation enthalpies by 0.03 eV per atom and volumes by 2% on average. Its competing phases and elements may have used any of our builds. Put on one zero, their energies agreed within 0.13 meV per atom in nine of ten, but about one magnetic run in fifty ended in another state."}, "notes": ["A learned potential took the relaxation's first steps, and DFT finished it. No distortion of lower symmetry was looked for, except any that an order of spins or orbitals brings, so the crystal may be unstable against one.", "The hull is built from a list of measured and predicted phases of these elements, in the same method. Most of those were relaxed by a learned potential and then loosely by DFT, which in a few left the potential's cell as it was.", "The energies of the metals with a U, and of O₂, F₂ and Cl₂, each have a shift that is fitted to measured formation enthalpies.", "The formation energy is relative to bcc Cs, Ni's fitted energy, fcc Rh and solid Br₂.", "Our list of phases has no other structure of this formula, so none was compared.", "In our tests on five chlorides and bromides, the gap in r²SCAN with a U was up to 1.5 eV too narrow.", "r²SCAN+U+rVV10 can choose the wrong magnetic order, or give one to a crystal that really has none."], "caution": "Some of these results are doubtful; see the notes after them.", "values": {"formation_energy_eV_per_atom": -0.893, "energy_above_hull_meV_per_atom": 63, "band_gap_eV": 1.99, "gap_is_direct": false, "least_direct_gap_eV": 2.02, "density_g_per_cm3": 4.32, "volume_Å3_per_atom": 33.07, "magnetic_order": "ferromagnetic", "kind_of_order_is_decided_in_this_method": false, "net_moment_μB_per_formula_unit": 2.0, "dimensions_of_bonding": 3, "is_polar": false, "nearest_neighbours_Å": {"Rh–Br": 2.49, "Ni–Br": 2.55, "Cs–Br": 3.55}, "neighbours": {"Cs": "6 Br at 3.55 Å", "Ni": "6 Br at 2.55 Å [NiBr₆ octahedron, angles 83 to 94°]", "Rh": "6 Br at 2.49 Å [RhBr₆ octahedron, angles 85 to 94°]", "Br": "1 Rh at 2.49 Å, 1 Ni at 2.55 Å (Rh–Br–Ni 96°) and 1 Cs at 3.55 Å"}, "shortest_distances_of_other_pairs_Å": {"Ni–Rh": 3.73}, "lowest_mixture_of_other_formulas": [{"formula": "CsNiBr3", "space_group": "P6_3/mmc", "share_of_atoms": 0.556, "formation_energy_eV_per_atom": -1.27, "structure_is_from": "the Materials Project"}, {"formula": "RhBr3", "space_group": "C2/m", "share_of_atoms": 0.444, "formation_energy_eV_per_atom": -0.563, "structure_is_from": "the Materials Project"}], "energy_above_that_mixture_meV_per_atom": 63}, "structure": {"cell": {"a": 6.469, "c": 8.212}, "sites": [["Cs", "1a", 0, 0, 0], ["Ni", "1d", "1/3", "2/3", 0.5], ["Rh", "1f", "2/3", "1/3", 0.5], ["Br", "6l", 0.3628, 0.0069, 0.3268]], "relaxed_in": "r²SCAN+U+rVV10 (U = 2.4 eV on Ni)", "before_relaxation": {"source": "a calculated one from the Alexandria database", "space_group": "P312", "cell": {"a": 6.598, "c": 8.306}, "sites": [["Cs", "1a", 0, 0, 0], ["Ni", "1d", "1/3", "2/3", 0.5], ["Rh", "1f", "2/3", "1/3", 0.5], ["Br", "6l", 0.3676, 0.0046, 0.3295]]}}, "notes_on_the_results": {"notes": ["Another state ties with parallel spins, which are shown by convention.", "The lowest orders that were compared lie within 1 meV per magnetic atom of each other, so in this method the crystal would order only below about 10 K, if at all, unless other pairs of spins couple more strongly.", "Through its 6 Br, Ni shares edges with 3 Rh. Through its 6 Br, Rh shares edges with 3 Ni. That count leaves out Cs.", "The magnetic order is undecided, since the lowest states are too close to rank with confidence.", "Occupations of the d shells' natural orbitals, out of 1 for each spin, with U = 2.4 eV on Ni: Ni, majority 1.00 × 5 and minority 1.00 × 3, 0.20 × 2.", "The band gap is indirect, from M to a point near k = (0.22, 0.19, 0.36). Both edges of the gap belong to the majority spin. The least direct gap within one spin lies at a point near k = (0.24, 0.22, 0.29). Here k is in the reciprocal axes of the conventional cell."]}, "run_times": {"relaxation_and_ground_state": ["The learned potential PET-OMat, first guess at the structure, which DFT may not use (9 atoms): 6 s on 4 vCPUs (AMD EPYC).", "r²SCAN+U+rVV10 single point, 8 runs: from 10 s (9 atoms, 3×3×3 k-mesh, light settings) to 46 s (9 atoms, 150 k-points, spin-polarised) on 4 vCPUs (Intel Xeon), summing to 3.5 min.", "r²SCAN+U+rVV10 single point (18 atoms, 75 k-points, spin-polarised): 26 s on 16 vCPUs (Intel Xeon).", "r²SCAN+U+rVV10 relaxation (9 atoms, 48 k-points, spin-polarised, 5 steps): 15 s on 16 vCPUs (Intel Xeon).", "r²SCAN+U+rVV10 single point with band energies, 3 runs (9 atoms, 150 k-points, spin-polarised): from 7 s (bands at 33 k-points) to 30 s (bands at 53 k-points) on 16 vCPUs, summing to 57 s.", "Together these used 41 vCPU-minutes."]}}